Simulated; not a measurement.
{"formula": "AlVO4", "space_group": "P-1", "property": "quasiparticle band gap", "method": {"name": "G₀W₀ from r²SCAN with the DFT code's correction for the incomplete basis, without phonons or spin–orbit coupling", "program": "The DFT code, with the basis correction from", "known_error": "In our tests on 28 compounds of Ti, V or Cr, G₀W₀ from r²SCAN with the basis correction and the self-energy's diagonal alone missed 9 measured band gaps by 0.3 eV on average (by 6% in the median) and by 0.9 at worst, and was too wide in 7 and too narrow in 2. It lay from 0.27 eV below to 2.61 eV above the 19 measured optical gaps, which excitons can lower, and differed from them by 32% in the median. Spin–orbit coupling was included in 24 of those tests."}, "notes": ["Excitons absorb light below this gap: by some tens of meV in a covalent semiconductor, by up to several tenths of an eV in an oxide, and by 1 to 4 eV where molecular ions or separate groups, such as NO₂⁻ or VO₄³⁻, hold them.", "Coordinates of k are in the reciprocal axes of the conventional cell."], "caution": "Some of these results are doubtful; see the notes after them.", "structure": {"cell": {"a": 6.523, "b": 7.744, "c": 9.12, "alpha": 96.21, "beta": 107.21, "gamma": 101.43}, "sites": [["Al", "2i", 0.0372, 0.1926, 0.4924], ["Al", "2i", 0.2509, 0.8003, 0.0918], ["Al", "2i", 0.4609, 0.383, 0.7101], ["V", "2i", 0.0029, 0.4963, 0.7552], ["V", "2i", 0.196, 0.1002, 0.8438], ["V", "2i", 0.4831, 0.1997, 0.3751], ["O", "2i", 0.0426, 0.2007, 0.9255], ["O", "2i", 0.0492, 0.0233, 0.6427], ["O", "2i", 0.0492, 0.349, 0.3522], ["O", "2i", 0.1553, 0.3684, 0.6741], ["O", "2i", 0.1594, 0.5976, 0.9319], ["O", "2i", 0.2486, 0.6353, 0.2365], ["O", "2i", 0.2529, 0.7972, 0.5326], ["O", "2i", 0.2577, 0.935, 0.9342], ["O", "2i", 0.3546, 0.2267, 0.5239], ["O", "2i", 0.3582, 0.0093, 0.246], ["O", "2i", 0.4562, 0.2427, 0.8612], ["O", "2i", 0.4778, 0.3818, 0.2852]], "relaxed_in": "r²SCAN", "starting_structure": "a calculated one from the Materials Project"}, "values": {"band_gap_eV": 5.37, "gap_type": "indirect, but nearly direct", "valence_top_at": "zone-boundary point k = (0.5, −0.5, 0)", "conduction_bottom_at": "zone-boundary point k = (0, 0, 0.5)", "least_direct_gap_eV": 5.4, "least_direct_gap_at": "zone-boundary point k = (0.5, −0.5, 0)", "numerical_error_eV": 0.25, "quasiparticle_weight_at_valence_top": 0.75, "quasiparticle_weight_at_conduction_bottom": 0.74, "gap_between_the_same_states_in_r²SCAN_eV": 3.49, "gap_between_the_same_states_with_bare_exchange_eV": 15.8}, "ground_state": {"method": "r²SCAN", "program": "dft", "energy_above_hull_meV_per_atom": 0, "band_gap_eV": 3.49, "magnetic_order": "none"}, "notes_on_the_results": {"notes": ["Other k-points, in another valley or along a flat band, lie so near an edge in energy that whether the gap is direct is too close to tell. Taken at face value, the valence band is 0.02 eV lower at a point near k = (0.29, −0.55, 0.27) than at the zone-boundary point k = (0.5, −0.5, 0), and the conduction band is 0.01 eV higher at the zone-boundary point k = (0.5, 0, −0.5) than at the zone-boundary point k = (0, 0, 0.5).", "In r²SCAN the conduction-band bottom is at a point near k = (0.09, 0.52, −0.41), where G₀W₀'s band is too near its own bottom to tell which is lower.", "On 16 k-points, with the screening and the empty bands cut off at 100 eV, G₀W₀'s gap is an unconverged 5.72 eV between the final edge states. Extrapolating the mesh, from 8 and 16 points, changes that by −0.01 eV. The DFT code's own correction for the incomplete basis, taken from two further runs on that finer mesh, one without it and one with it and with the program's own choice of bands and screening cutoff, changes it by −0.34 eV. The numerical error is about ±0.25 eV, mostly from the basis. The basis's share of that error isn't measured for this crystal, but is taken as 40% of the correction, and at least 0.25 eV.", "The compact d levels of V converge very slowly with the basis in GW, so where they form a band edge, the gap rests on the DFT code's correction for that basis, and may be off by a few tenths of an eV. Its accuracy isn't established for V, where the error may be larger.", "As is usual, this G₀W₀ takes only the self-energy's diagonal, and linearises the quasiparticle equation. The weights Z are from the runs without the basis correction.", "The DFT code gives the quasiparticle levels and their correction for the basis, and our own scripts extrapolate them in k-points and interpolate them onto a denser mesh of k-points."]}, "run_times": {"this_property": ["G₀W₀@r²SCAN quasiparticle energies with their ground state (36 atoms, 8 k-points, 1,084 bands, 100 eV screening cutoff): 40 s on 16 vCPUs (AMD EPYC).", "G₀W₀@r²SCAN quasiparticle energies with their ground state (36 atoms, 16 k-points, 1,084 bands, 100 eV screening cutoff): 1.8 min on 60 vCPUs (Intel Xeon).", "r²SCAN single point with band energies (36 atoms, 24 k-points, bands at 6 k-points): 10 s on 16 vCPUs (AMD EPYC).", "G₀W₀@r²SCAN quasiparticle energies without the basis correction, with their ground state (36 atoms, 16 k-points, 1,084 bands, 100 eV screening cutoff): 12 min on 4 vCPUs (Intel Xeon).", "G₀W₀@r²SCAN quasiparticle energies with the basis correction, with their ground state (36 atoms, 16 k-points, 715 bands, 101 eV screening cutoff): 14 min on 4 vCPUs (Intel Xeon).", "Together these used 3.8 vCPU-hours."]}}